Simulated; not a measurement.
{"reaction": "[Zn(H₂O)₆]²⁺ + P₂O₇⁴⁻ ⇌ [Zn(P₂O₇)(H₂O)₄]²⁻ + 2 H₂O", "what": "Binding of P₂O₇⁴⁻, to give Zn(II) with 1 × pyrophosphate, at a net charge of −2", "ligand": {"name": "pyrophosphate", "as_a_neutral_molecule": "H₄P₂O₇", "SMILES_without_its_movable_protons,_and_with_its_donors_numbered": "[O-:1]P([O-:2])(=[O:3])OP([O-:4])([O-:5])=[O:6]"}, "about": "An equilibrium in water at 25 °C and infinite dilution, of the sort that decides what wet etches, cleans and polishes dissolve and keep in solution. A complex here has one central atom, and is given in its lowest form found, with whatever number of bound waters that has. Ions and ligands are crossed to fill series, so many of these species would really precipitate, polymerise or react further, or form too slowly to be seen, and none of that is considered.", "series": ["Binding of P₂O₇⁴⁻, to give M(II) with 1 × pyrophosphate, at a net charge of −2", "Binding of L, with a charge of −4, to give Zn(II) with 1 × L, at a net charge of −2", "Binding of P₂O₇⁴⁻, to give Zn(II) with n × pyrophosphate, at a net charge of +2 − 4n"], "method": {"solvent": "There are two models of the water, both inside a continuum. The fuller one gives each solute 12 explicit outer waters, beyond any that are bound to its centre. The other has no outer waters. The continuum has no hydrogen bonds, and hydrates small or highly charged ions too weakly, so without outer waters a reaction that neutralises charge is often too favourable by many powers of ten.", "structures": "The learned potential OrbMol-v2, with a cheap continuum and corrections from DFT, searched the number of bound waters, the donors, the protons' places, the shape and the conformation. The lowest forms were then relaxed in B3LYP-D4 by PySCF, in C-PCM water with SMD's radii, with def2-SVP on H to F, def2-TZVP on heavier atoms (less the main groups' f functions), and diffuse functions on N, chalcogens and halogens. They were ranked by their free energy in ωB97M-V, the main method, less 8 kJ/mol for each bound water, which is our estimate of its gain from outer waters. The lowest was given outer waters, as were any close second and any likely form with one or two more bound waters, which may last only among outer ones. The lowest of those was then taken, by that method and the potential's vibrations, or by DFT's own where those were in doubt. It's used in every method. The model with no outer waters uses the form from which that cluster was begun, which needn't be its own lowest. Except under its clusters, a species is described below as it is with no outer waters.", "outer_waters": "The learned potential searched about 250 arrangements of the outer waters on that form, and B3LYP-D4 relaxed the whole of the likeliest cluster in which the solute keeps its protons and ligands. Its vibrations are from one-sided differences of DFT's forces, less the potential's estimate of their anharmonic error. A solute X has the chemical potential of X(H₂O)₁₂, less that of (H₂O)₁₂ at a twelfth of the liquid's concentration. One minimum so stands for the liquid's many arrangements. Bound waters may come off as it relaxes, which leaves more than 12 outer ones, and those further ones are subtracted at water's own chemical potential. The solute's conformation isn't searched again among the waters, so it may keep an inner hydrogen bond that they would really open. A free ligand, or an ion with only water's ligands, usually has the mean of two or three independent searches. Any CCSD(T) value with outer waters is ωB97M-V's, plus what CCSD(T) changes in the reaction without them, in which each proton is for this counted as H₃O⁺ less H₂O. There is none if a species has another form among the waters.", "free_energies": "All methods share the terms for nuclear motion: a rigid rotor with B3LYP-D4's unscaled harmonic vibrations, from differences of its forces, with Grimme's free-rotor entropy for modes under about 100 cm⁻¹. Small imaginary wavenumbers, which waters' nearly free turns often give, count as real. The terms include the spin's multiplicity and the symmetry number, which for a complex and its clusters is that of its donors on the nearest ideal polyhedron, halved if it's chiral and its ligand isn't. A linear complex has the whole molecule's, if that is larger. Other forms, conformers and orbital degeneracy aren't counted. Solutes are at 1 mol/L, and water is the pure liquid.", "energies": "Final energies are single points by PySCF, in the def2-TZVPD basis with density fitting, in SMD's continuum of water at 25 °C, with SMD18's radii for Br and I and at least 2 Å for each metal. Elements past Kr have def2's scalar-relativistic core potentials, and there is no other relativity, no spin–orbit coupling and no counterpoise correction. The second continuum is C-PCM, with 1.2 times the van der Waals radii (1.32 Å for H, and at least 2.4 Å for metals) and no surface tensions. The values in a vacuum are on the same structures. There most ions with two or more negative charges don't bind their last electrons, which only the basis holds in.", "water": "With outer waters, a water molecule's chemical potential is the step from (H₂O)₁₂ to (H₂O)₁₃, by the means of about 16 searches of each. Without them, it's that of one molecule in the continuum, at 55.34 mol/L.", "properties": "Charges, spins and Wiberg's bond orders are of ωB97M-V's orbitals in SMD, in intrinsic atomic orbitals that are built on the free atoms' Hartree–Fock orbitals. The frontier levels are that calculation's too, where the lowest empty one is often a diffuse state, and the dipole is about the centre of mass.", "tests": "Of 464 species that were searched again with twice the starts, 13 came out over 14 kJ/mol lower with outer waters, which is 2.5 powers of ten in a constant, and 13 as much higher. The largest fall was 25 kJ/mol. Of 925 searches of outer waters on ions that had several, 1 ended over 25 kJ/mol above their middle one, or the lower of two. Such a stray is left out, but wouldn't be noticed in a complex with a ligand, which nearly always has only one. In 189 reactions with no outer waters, ωB97M-V/def2-QZVPPD was 2.9 kJ/mol from the main method on average (4.2% of their free energies' mean size). In 189 reactions with no outer waters, ωB97M-V by Psi4 was 0.9 kJ/mol from the main method on average (1.3% of their free energies' mean size).", "runs": "The runs below include those on rival forms, whose warnings needn't apply to the forms that are used."}, "results": [{"model": "with 12 outer waters", "equation": "[Zn(H₂O)₆]²⁺ + P₂O₇⁴⁻ ⇌ [Zn(P₂O₇)(H₂O)₄]²⁻ + 2 H₂O", "known_error": "Against 553 binding constants that were measured, or follow from measured constants, ωB97M-V's values with 12 outer waters were 2.5 powers of ten off on average (50% of their mean size), with a mean error of +1.8. The other methods' average misses were: PBE0-D3(BJ) 3.3, r²SCAN-D4 2.9, CCSD(T) 2.5 (on 131). Between like-charged cases that differ only in the ion or the ligand, the 2741 changes were off by 67% of their measured mean size, and 92% of the 1754 of a power of ten or more had the right sign. Within one oxidation state, the 2708 changes were off by 67% of their measured mean size, and 92% of the 1736 of a power of ten or more had the right sign. The check of ωB97M-V, whose marks were 2 powers of ten, 50% and 85%, was missed. For the 172 with a ligand that we class, like this one, as binding by two donors, the mean error was +2.3, with a standard deviation of 1.8. For the 20 with this case's charges, the mean error was +9.3, with a standard deviation of 4.6. For the 45 with this ion, the mean error was +2.7, with a standard deviation of 2.1. For the 2 with this ligand, the mean error was +4.5.", "scatter": "Independent searches of one solute's outer waters scatter by about 6 kJ/mol, which here is a standard deviation of about 1.3 in the value.", "log₁₀ K of binding": {"ωB97M-V": 12.4, "PBE0-D3(BJ)": 13.2, "r²SCAN-D4": 12.4}, "agreement": "The 3 methods agree in sign, and span 0.8, or 6% of ωB97M-V's value. They share the structures and the model of the water, whose errors aren't in that spread."}, {"model": "with no outer waters", "equation": "[Zn(H₂O)₆]²⁺ + P₂O₇⁴⁻ ⇌ [Zn(P₂O₇)(H₂O)₄]²⁻ + 2 H₂O", "known_error": "Against 553 binding constants that were measured, or follow from measured constants, ωB97M-V's values with no outer waters were 9.3 powers of ten off on average (185% of their mean size), with a mean error of +9.3. The other methods' average misses were: PBE0-D3(BJ) 10.0, r²SCAN-D4 10.1, LC-ωPBE-D3(BJ) 10.4, CCSD(T) 9.1 (on 188). Between like-charged cases that differ only in the ion or the ligand, the 2741 changes were off by 121% of their measured mean size, and 93% of the 1754 of a power of ten or more had the right sign. Within one oxidation state, the 2708 changes were off by 120% of their measured mean size, and 93% of the 1736 of a power of ten or more had the right sign. The check of ωB97M-V, whose marks were 2 powers of ten, 50% and 85%, was missed. For the 172 with a ligand that we class, like this one, as binding by two donors, the mean error was +9.8, with a standard deviation of 4.6. For the 20 with this case's charges, the mean error was +22.1, with a standard deviation of 4.2. For the 45 with this ion, the mean error was +8.0, with a standard deviation of 5.3. For the 2 with this ligand, the mean error was +19.2.", "log₁₀ K of binding": {"ωB97M-V": 27.2, "PBE0-D3(BJ)": 28.5, "r²SCAN-D4": 28.8, "LC-ωPBE-D3(BJ)": 28.2}, "agreement": "The 4 methods agree in sign, and span 1.6, or 6% of ωB97M-V's value. They share the structures and the model of the water, whose errors aren't in that spread.", "in_another_continuum": {"ωB97M-V in C-PCM": 41.1}}], "free_energy's_parts_kJ_per_mol": {"ωB97M-V energy in a vacuum": -3097.4, "ωB97M-V SMD solvation": 2938.3, "B3LYP-D4 nuclear motion, with spin and symmetry": 3.6, "total with no outer waters": -155.5, "ωB97M-V change to the model with outer waters": 84.5, "total with 12 outer waters": -71.0}, "species": [{"species": "[Zn(H₂O)₆]²⁺", "spin": "singlet", "coordination_number": 6, "shape": "octahedral", "bonds_to_the_centre": [{"donor": "H₂O", "B3LYP-D4_lengths_Å": [2.12, 2.12, 2.121, 2.125, 2.128, 2.128], "ωB97M-V_bond_orders": [0.11, 0.11, 0.11, 0.11, 0.11, 0.11]}], "ωB97M-V_charges_e": {"Zn": 1.58, "H₂O, on average": 0.07}, "most_positive_proton": {"on": "O", "ωB97M-V_charge_e": 0.436, "B3LYP-D4_bond_length_Å": 0.971}, "ωB97M-V_levels_eV": {"highest filled": -12.048, "lowest empty": 0.319}, "ωB97M-V_dipole_D": 6.14, "ωB97M-V_SMD_solvation_energy_kJ_per_mol": -912.2, "B3LYP-D4_zero_point_energy_kJ_per_mol": 382.4, "B3LYP-D4_symmetric_stretch_of_the_bonds_to_the_centre_cm⁻¹": 347, "symmetry_number": 24, "searched": {"relaxations by the learned potential": 264, "constitutions ranked by DFT": 9, "forms that DFT began to relax": 6}, "other_forms": [{"form": "[Zn(H₂O)₅]²⁺", "spin": "singlet", "shape": "trigonal bipyramidal", "donors": {"H₂O": 5}, "free_energy_above_it_with_no_outer_waters_kJ_per_mol": {"ωB97M-V": 15.4, "PBE0-D3(BJ)": 12.4, "r²SCAN-D4": 18.5, "LC-ωPBE-D3(BJ)": 10.0}}], "its_clusters_with_outer_waters": [{"hydrogen_bonds_given_to_the_outer_waters": 12, "hydrogen_bonds_taken_from_them": 5, "ωB97M-V_charge_on_them_e": 0.56, "B3LYP-D4_bonds_to_the_centre_Å": {"H₂O": [2.102, 2.126, 2.15, 2.161, 2.169, 2.171]}, "ωB97M-V_chemical_potential_less_that_with_no_outer_waters_kJ_per_mol": -14.2}, {"hydrogen_bonds_given_to_the_outer_waters": 12, "hydrogen_bonds_taken_from_them": 5, "ωB97M-V_charge_on_them_e": 0.54, "B3LYP-D4_bonds_to_the_centre_Å": {"H₂O": [2.125, 2.137, 2.139, 2.141, 2.162, 2.184]}, "ωB97M-V_chemical_potential_less_that_with_no_outer_waters_kJ_per_mol": -15.3}, {"hydrogen_bonds_given_to_the_outer_waters": 11, "hydrogen_bonds_taken_from_them": 4, "ωB97M-V_charge_on_them_e": 0.56, "B3LYP-D4_bonds_to_the_centre_Å": {"H₂O": [2.119, 2.123, 2.126, 2.138, 2.162, 2.198]}, "ωB97M-V_chemical_potential_less_that_with_no_outer_waters_kJ_per_mol": -17.9}]}, {"species": "P₂O₇⁴⁻", "spin": "singlet", "ωB97M-V_most_negative_donor's_charge_e": -1.22, "ωB97M-V_levels_eV": {"highest filled": -8.695, "lowest empty": 1.201}, "ωB97M-V_dipole_D": 1.78, "ωB97M-V_SMD_solvation_energy_kJ_per_mol": -3196.1, "B3LYP-D4_zero_point_energy_kJ_per_mol": 72.6, "symmetry_number": 2, "searched": {"relaxations by the learned potential": 220, "constitutions ranked by DFT": 1, "forms that DFT began to relax": 5}, "its_clusters_with_outer_waters": [{"hydrogen_bonds_given_to_the_outer_waters": 0, "hydrogen_bonds_taken_from_them": 14, "ωB97M-V_charge_on_them_e": -1.09, "ωB97M-V_chemical_potential_less_that_with_no_outer_waters_kJ_per_mol": -116.8}, {"hydrogen_bonds_given_to_the_outer_waters": 0, "hydrogen_bonds_taken_from_them": 16, "ωB97M-V_charge_on_them_e": -1.15, "ωB97M-V_chemical_potential_less_that_with_no_outer_waters_kJ_per_mol": -116.4}, {"hydrogen_bonds_given_to_the_outer_waters": 0, "hydrogen_bonds_taken_from_them": 14, "ωB97M-V_charge_on_them_e": -1.08, "ωB97M-V_chemical_potential_less_that_with_no_outer_waters_kJ_per_mol": -119.3}]}, {"species": "[Zn(P₂O₇)(H₂O)₄]²⁻", "spin": "singlet", "coordination_number": 6, "shape": "octahedral", "opposite_each_other": ["H₂O and H₂O", "H₂O and phosphoryl O of P₂O₇", "H₂O and phosphoryl O of P₂O₇"], "bonds_to_the_centre": [{"donor": "phosphoryl O of P₂O₇", "B3LYP-D4_lengths_Å": [2.051, 2.063], "ωB97M-V_bond_orders": [0.14, 0.14]}, {"donor": "H₂O", "B3LYP-D4_lengths_Å": [2.166, 2.171, 2.173, 2.187], "ωB97M-V_bond_orders": [0.1, 0.1, 0.1, 0.1]}], "ωB97M-V_charges_e": {"Zn": 1.56, "P₂O₇": -3.57, "H₂O, on average": 0.0}, "most_positive_proton": {"on": "O", "ωB97M-V_charge_e": 0.43, "B3LYP-D4_bond_length_Å": 0.971}, "ωB97M-V_levels_eV": {"highest filled": -9.387, "lowest empty": 0.54}, "ωB97M-V_dipole_D": 33.16, "ωB97M-V_SMD_solvation_energy_kJ_per_mol": -1108.4, "B3LYP-D4_zero_point_energy_kJ_per_mol": 336.9, "symmetry_number": 2, "searched": {"relaxations by the learned potential": 264, "constitutions ranked by DFT": 32, "forms that DFT began to relax": 9}, "other_forms": [{"form": "[Zn(P₂O₇)(H₂O)₃]²⁻", "spin": "singlet", "shape": "trigonal bipyramidal", "donors": {"phosphoryl O of P₂O₇": 2, "H₂O": 3}, "free_energy_above_it_with_no_outer_waters_kJ_per_mol": {"ωB97M-V": 4.8, "PBE0-D3(BJ)": 0.7, "r²SCAN-D4": 6.9, "LC-ωPBE-D3(BJ)": -1.4}}, {"form": "[Zn(P₂O₇)(H₂O)₅]²⁻", "spin": "singlet", "shape": "octahedral", "donors": {"phosphoryl O of P₂O₇": 1, "H₂O": 5}, "free_energy_above_it_with_no_outer_waters_kJ_per_mol": {"ωB97M-V": 28.9, "PBE0-D3(BJ)": 23.7, "r²SCAN-D4": 22.2, "LC-ωPBE-D3(BJ)": 29.6}}], "B3LYP-D4_harmonic_wavenumbers_cm⁻¹": "32 59 69 70 80 108 113 122 127 152 153 165 180 199 231 244 247 253 285 295 303 317 347 402 409 412 431 446 464 495 499 509 519 527 542 585 587 596 679 834 948 980 998 1024 1030 1035 1125 1137 1573 1578 1595 1607 2904 2918 3750 3754 3807 3809 3829 3831", "B3LYP-D4_atoms_Å": "Zn 0.000 0.000 0.000; O 1.338 -0.805 -1.330; P 1.184 -2.287 -1.725; O 2.178 -2.744 -2.762; O 1.103 -3.170 -0.480; O -0.285 -2.395 -2.463; P -1.628 -1.483 -2.183; O -1.580 -1.138 -0.681; O -2.787 -2.366 -2.564; O -1.473 -0.222 -3.034; O 1.501 1.310 0.862; O 0.568 -1.500 1.455; O -1.366 0.865 1.472; O -0.441 1.566 -1.441; H 1.494 1.326 1.833; H 1.399 2.236 0.591; H -0.197 -1.802 1.966; H 0.778 -2.249 0.806; H -2.283 0.666 1.221; H -1.325 1.834 1.530; H -1.140 2.161 -1.130; H -0.873 0.976 -2.142", "its_clusters_with_outer_waters": [{"hydrogen_bonds_given_to_the_outer_waters": 4, "hydrogen_bonds_taken_from_them": 11, "ωB97M-V_charge_on_them_e": -0.47, "B3LYP-D4_bonds_to_the_centre_Å": {"phosphoryl O of P₂O₇": [2.072, 2.075], "H₂O": [2.137, 2.159, 2.171, 2.217]}, "ωB97M-V_chemical_potential_less_that_with_no_outer_waters_kJ_per_mol": -66.9}], "the_first_cluster's_B3LYP-D4_atoms_Å": "Zn 0.000 0.000 0.000; O 1.251 -1.038 -1.290; P 1.150 -2.560 -1.512; O 2.011 -3.038 -2.658; O 1.299 -3.318 -0.203; O -0.393 -2.840 -2.012; P -1.641 -1.805 -1.966; O -1.608 -1.177 -0.567; O -2.887 -2.640 -2.183; O -1.388 -0.772 -3.064; O 1.472 1.474 0.474; O 0.692 -1.347 1.557; O -1.349 0.930 1.405; O -0.672 1.381 -1.598; H 1.992 1.182 1.267; H 1.077 2.327 0.713; H -0.043 -1.708 2.124; H 1.001 -2.130 1.026; H -2.132 1.220 0.873; H -0.985 1.738 1.799; H -1.556 1.675 -1.289; H -0.889 0.699 -2.285; O 0.716 -1.505 -4.766; H 1.241 -2.061 -4.153; H -0.049 -1.220 -4.216; O -4.687 -0.298 -1.755; H -4.256 -1.175 -1.714; H -4.446 0.017 -2.656; O -3.347 -4.217 -0.015; H -3.578 -3.490 0.596; H -3.201 -3.731 -0.866; O 3.809 -0.175 -0.882; H 3.769 0.785 -0.764; H 2.865 -0.452 -0.988; O 4.315 -1.649 -3.242; H 4.311 -1.021 -2.491; H 3.498 -2.177 -3.077; O -0.786 -4.611 1.066; H -0.094 -4.158 0.526; H -1.636 -4.498 0.581; O -3.240 1.619 -0.413; H -3.840 2.373 -0.312; H -3.776 0.902 -0.843; O 2.683 0.227 2.541; H 2.473 0.557 3.428; H 1.995 -0.456 2.349; O -4.161 -2.509 -4.612; H -4.106 -1.548 -4.765; H -3.692 -2.616 -3.749; O -1.285 -2.597 2.899; H -2.099 -2.217 2.499; H -1.109 -3.395 2.340; O -3.398 -1.708 1.334; H -4.009 -0.967 1.453; H -2.782 -1.441 0.599; O -3.556 0.293 -4.229; H -3.372 1.180 -4.572; H -2.701 -0.038 -3.842"}], "run_times": ["a search by a learned potential (OrbMol-v2, with a cheap continuum), with single points by B3LYP-D4 in C-PCM water in PySCF, 2 runs (3 to 22 atoms): 18 to 226 s each on 8 vCPUs (AMD EPYC).", "relaxation of the likeliest forms by B3LYP-D4 in C-PCM water, in PySCF, 2 runs (9 to 19 atoms): 200 to 412 s each on 8 vCPUs (AMD EPYC).", "a search by a learned potential (OrbMol-v2, with a cheap continuum), with single points and forces by B3LYP-D4 in C-PCM water in PySCF (19 atoms): 164 s on 8 vCPUs (AMD EPYC).", "relaxation of the likeliest forms by B3LYP-D4 in C-PCM water, in PySCF (3 atoms): 17 s on 4 vCPUs (AMD EPYC).", "vibrations by B3LYP-D4 in C-PCM water, in PySCF, 2 runs (3 to 9 atoms): 5 to 274 s each on 4 vCPUs (AMD EPYC).", "def2-TZVPD single points in PySCF, in four functionals in SMD water, and in ωB97M-V also in C-PCM and a vacuum, 8 runs (3 to 19 atoms): 11 to 882 s each on 4 vCPUs (AMD EPYC, Intel Xeon).", "vibrations by B3LYP-D4 in C-PCM water, in PySCF, 5 runs (16 to 25 atoms): 155 to 1,561 s each on 16 vCPUs (AMD EPYC, Intel Xeon).", "a search of outer waters by a learned potential (OrbMol-v2, with a cheap continuum), 7 runs (45 to 58 atoms): 717 to 1,355 s each on 32 vCPUs (AMD EPYC, Intel Xeon).", "relaxation with outer waters by B3LYP-D4 in C-PCM water, in PySCF, 6 runs (45 to 55 atoms): 706 to 1,776 s each on 16 vCPUs (AMD EPYC, Intel Xeon).", "vibrations with outer waters by B3LYP-D4 in C-PCM water, in PySCF, 16 runs (45 to 58 atoms): 1,165 to 3,878 s each on 32 vCPUs (AMD EPYC, Intel Xeon).", "def2-TZVPD single points in PySCF, in three functionals in SMD water, 6 runs (45 to 55 atoms): 686 to 1,275 s each on 16 vCPUs (AMD EPYC, Intel Xeon).", "a search by a learned potential (OrbMol-v2, with a cheap continuum), with single points by B3LYP-D4 in C-PCM water in PySCF (9 atoms): 36 s on 16 vCPUs (Intel Xeon).", "a search by a learned potential (OrbMol-v2, with a cheap continuum), with single points and forces by B3LYP-D4 in C-PCM water in PySCF (25 atoms): 828 s on 16 vCPUs (AMD EPYC).", "relaxation of the likeliest forms by B3LYP-D4 in C-PCM water, in PySCF (25 atoms): 849 s on 16 vCPUs (AMD EPYC).", "def2-TZVPD single points in PySCF, in four functionals in SMD water, and in ωB97M-V also in C-PCM and a vacuum, 2 runs (22 to 25 atoms): 442 to 630 s each on 8 vCPUs (AMD EPYC).", "relaxation with outer waters by B3LYP-D4 in C-PCM water, in PySCF (58 atoms): 2,539 s on 32 vCPUs (AMD EPYC).", "def2-TZVPD single points in PySCF, in three functionals in SMD water (58 atoms): 1,132 s on 32 vCPUs (AMD EPYC)."]}